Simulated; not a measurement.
{"material": "amorphous B₅₁Al₂₁Si₁₆Ca₁₂ oxide", "family": "silicate glasses and oxynitrides", "design": {"base": "B", "second": "Ca", "second_percent": 12, "third": "Al", "third_percent": 21, "fourth": "Si", "fourth_percent": 16, "nitrogen": 0}, "nominal_atomic_percent": {"Al": 8.33, "B": 20.24, "Ca": 4.76, "O": 60.32, "Si": 6.35}, "method": "One cell of this glass, which learned potentials quenched from the melt and DFT then relaxed. One cell's values scatter about the glass's. Springs kept the hot anions from pairing. So fast a quench leaves more disorder than a real glass has, and the composition may really crystallise or unmix. VASP then calculated the cells in r²SCAN+rVV10 at one k-point, without spin. A cell counts as relaxed if no force is over 0.15 eV/Å. A learned potential proposes how the ions follow a strain or a field, and directions in which it slides are pinned. That can leave one cell's modulus a fifth too high. The moduli are Voigt's averages, an upper bound. Neighbours are counted within 1.32 times the cation's usual distance to its three nearest anions, and their means are over the cations. The mean bond length averages each kind of bond's median. The formation energy is from the elements' crystals and molecules, whose runs had their own cutoff and k-meshes, with no correction. The electrons' responses are plain r²SCAN's. The spectrum is of independent electrons on a finer mesh, with the empty bands raised by HSE06's shift. Tauc's line is fitted where α is 30,000 to 200,000 per cm, and no gap is given where it ends well below the cells' lowest transitions. The index is at 633 nm, from ε∞ in a finite field, with that spectrum's dispersion.", "check_against_measurements": {"summary": "Against measurements on dense films and bulk glasses of oxides and oxynitrides, this method's mean error, and its root-mean-square error in a change, were: density 1% low and 5% (45 cases); Young's modulus 18% low and 21% (29 cases); index 1% high and 3% (34 cases); dielectric constant κ 3% low and 37% (76 cases); Tauc gap 13% low and 23% (31 cases, and 1 with no value). Over amorphous materials of all sorts, they were 1% high and 2% for 50 bond lengths, and 1% high and 13% for 53 coordination numbers. No formation energy or thermal conductivity was compared.", "properties": {"density": {"bar": "met", "least_change_taken_as_resolved": "12%"}, "Young's modulus": {"bar": "missed, with an error in a change of 21% (23% among films), against a bar of 11% and 64% for predicting no change", "least_change_taken_as_resolved": "26%"}, "refractive index": {"bar": "missed, with an error in a change of 4.1% among films, against a bar of 3.5% and 19% for predicting no change", "least_change_taken_as_resolved": "7%"}, "dielectric constant κ": {"bar": "missed, with an error in a change of 37% (45% among films), against a bar of 15% and 90% for predicting no change", "least_change_taken_as_resolved": "57%"}, "Tauc gap": {"bar": "missed, with an error in a change of 23%, against a bar of 9% and 39% for predicting no change", "least_change_taken_as_resolved": "26%"}, "mean bond length": {"bar": "missed, with an error in a change of 2.7% among films, against a bar of 2% and 22% for predicting no change", "least_change_taken_as_resolved": "4%"}, "mean coordination number": {"bar": "missed, with an error in a change of 13% (15% among films), against a bar of 10% and 69% for predicting no change", "least_change_taken_as_resolved": "17%"}}}, "atoms_in_the_cell": {"Al": 8, "B": 20, "Ca": 4, "O": 60, "Si": 7}, "density_g_per_cm3": 2.206, "youngs_modulus_gpa": 53.933, "mean_coordination": 3.744, "mean_bond_length_angstrom": 1.692, "formation_energy_ev_per_atom": -2.843, "static_dielectric_constant": 4.832, "refractive_index": 1.51, "tauc_gap_ev": 7.294, "bulk_modulus_gpa": 39.672, "shear_modulus_gpa": 21.176, "electronic_dielectric_constant": 2.253, "hse06_gap_between_levels_at_gamma_ev": 6.32, "failures": [], "structure_from_the_learned_potential": {"cubic_cell_side_angstrom": 11.037, "positions_angstrom": {"Al": [[10.942, 8.788, 6.032], [4.377, 1.08, 0.367], [7.807, 10.269, 10.229], [1.673, 5.502, 4.499], [6.669, 7.163, 10.586], [9.386, 2.663, 8.291], [3.631, 7.351, 0.671], [4.764, 6.221, 5.356]], "B": [[9.111, 5.813, 9.744], [5.217, 0.055, 6.35], [2.473, 7.719, 5.938], [5.847, 3.745, 4.883], [9.675, 7.496, 7.996], [6.699, 4.126, 2.798], [6.526, 6.589, 3.251], [10.493, 8.209, 1.308], [5.869, 6.444, 8.081], [5.421, 10.941, 8.874], [0.908, 0.312, 0.937], [3.523, 9.789, 5.019], [11.031, 7.622, 3.638], [1.82, 5.303, 1.724], [2.059, 2.331, 10.845], [2.746, 7.135, 9.326], [9.583, 1.818, 4.462], [10.311, 8.638, 9.94], [0.226, 0.538, 5.892], [6.307, 2.984, 0.709]], "Ca": [[0.527, 5.66, 7.771], [4.012, 4.719, 10.312], [9.622, 10.593, 3.014], [6.359, 0.878, 3.312]], "O": [[3.024, 8.071, 10.118], [7.023, 5.299, 3.395], [6.013, 3.207, 3.569], [1.399, 10.431, 1.806], [10.119, 3.03, 4.847], [10.594, 0.504, 0.963], [5.382, 6.687, 6.871], [2.314, 5.113, 2.959], [10.318, 5.121, 10.076], [6.97, 3.886, 1.49], [1.255, 4.359, 5.75], [2.763, 9.919, 3.901], [5.792, 1.833, 1.154], [4.794, 4.502, 5.145], [8.217, 0.68, 0.139], [2.605, 5.887, 0.745], [2.596, 6.041, 8.713], [8.215, 3.802, 8.991], [10.998, 8.332, 0.06], [9.833, 2.968, 0.613], [7.068, 8.873, 0.224], [6.726, 10.614, 8.951], [10.623, 8.771, 4.27], [4.804, 10.886, 7.601], [10.741, 7.899, 8.845], [5.143, 6.588, 0.237], [1.259, 7.695, 6.515], [1.706, 1.028, 0.097], [8.529, 1.794, 7.049], [0.878, 1.694, 6.267], [8.562, 1.551, 3.658], [6.295, 0.838, 5.952], [0.435, 10.386, 6.438], [4.66, 0.233, 9.945], [3.388, 2.569, 10.963], [3.292, 8.811, 5.932], [5.792, 5.078, 8.607], [9.113, 6.299, 8.4], [3.937, 0.171, 1.814], [7.122, 7.331, 2.259], [3.403, 8.6, 1.784], [4.55, 10.675, 5.209], [0.549, 4.82, 1.414], [5.545, 7.048, 4.029], [9.262, 8.735, 1.648], [6.145, 2.48, 8.067], [0.286, 6.512, 4.326], [6.312, 7.394, 8.908], [10.322, 0.655, 4.86], [10.044, 1.59, 9.481], [1.194, 3.328, 10.462], [6.824, 3.374, 5.761], [5.998, 3.424, 10.467], [10.601, 3.624, 7.454], [9.29, 9.474, 9.804], [7.366, 10.027, 2.715], [8.191, 6.216, 10.629], [0.208, 7.624, 2.262], [9.562, 8.004, 6.782], [2.957, 6.553, 5.322]], "Si": [[10.93, 4.075, 0.15], [0.205, 3.162, 6.027], [7.004, 2.087, 6.728], [6.627, 3.732, 8.987], [9.617, 1.453, 11.014], [7.617, 8.778, 1.789], [2.942, 10.034, 2.283]]}}, "structure_relaxed_by_dft": {"cubic_cell_side_angstrom": 10.96, "positions_angstrom": {"Al": [[10.831, 8.717, 5.988], [4.337, 1.06, 0.39], [7.737, 10.189, 10.128], [1.698, 5.455, 4.46], [6.621, 7.106, 10.517], [9.348, 2.644, 8.232], [3.603, 7.313, 0.675], [4.719, 6.193, 5.294]], "B": [[9.015, 5.739, 9.641], [5.165, 0.069, 6.292], [2.431, 7.676, 5.922], [5.776, 3.722, 4.869], [9.531, 7.429, 7.891], [6.694, 4.062, 2.822], [6.511, 6.527, 3.236], [10.48, 8.154, 1.263], [5.833, 6.429, 8.011], [5.355, 10.857, 8.804], [0.874, 0.297, 0.925], [3.46, 9.735, 5.013], [0.017, 7.542, 3.591], [1.8, 5.28, 1.699], [2.038, 2.308, 10.767], [2.778, 7.161, 9.238], [9.518, 1.815, 4.435], [10.25, 8.584, 9.83], [0.245, 0.518, 5.865], [6.281, 2.955, 0.735]], "Ca": [[0.536, 5.634, 7.77], [3.964, 4.679, 10.218], [9.575, 10.51, 3.015], [6.271, 0.823, 3.304]], "O": [[3.052, 8.084, 10.048], [6.995, 5.236, 3.441], [5.968, 3.152, 3.572], [1.346, 10.336, 1.805], [10.08, 3.024, 4.812], [10.485, 0.504, 0.961], [5.333, 6.661, 6.805], [2.341, 5.078, 2.917], [10.253, 5.094, 9.973], [6.976, 3.839, 1.514], [1.318, 4.319, 5.72], [2.664, 9.858, 3.919], [5.748, 1.809, 1.176], [4.708, 4.472, 5.105], [8.108, 0.69, 0.109], [2.551, 5.873, 0.695], [2.621, 6.068, 8.624], [8.184, 3.777, 8.954], [0.019, 8.289, 0.01], [9.73, 2.96, 0.6], [7.026, 8.807, 0.215], [6.665, 10.527, 8.843], [10.564, 8.695, 4.223], [4.72, 10.83, 7.536], [10.62, 7.808, 8.738], [5.104, 6.534, 0.244], [1.211, 7.62, 6.489], [1.686, 1.004, 0.092], [8.498, 1.792, 6.98], [0.916, 1.671, 6.222], [8.492, 1.554, 3.632], [6.251, 0.845, 5.909], [0.447, 10.29, 6.42], [4.618, 0.207, 9.899], [3.367, 2.552, 10.902], [3.234, 8.781, 5.948], [5.759, 5.057, 8.548], [8.992, 6.223, 8.295], [3.885, 0.168, 1.844], [7.132, 7.239, 2.235], [3.37, 8.518, 1.831], [4.519, 10.599, 5.142], [0.525, 4.79, 1.419], [5.508, 7.01, 3.972], [9.243, 8.669, 1.606], [6.123, 2.44, 8.046], [0.285, 6.425, 4.279], [6.277, 7.377, 8.843], [10.25, 0.643, 4.843], [9.998, 1.562, 9.41], [1.183, 3.317, 10.384], [6.757, 3.398, 5.765], [5.958, 3.419, 10.422], [10.563, 3.604, 7.412], [9.239, 9.436, 9.721], [7.342, 9.934, 2.707], [8.123, 6.158, 10.547], [0.266, 7.56, 2.218], [9.408, 7.977, 6.696], [2.934, 6.54, 5.274]], "Si": [[10.837, 4.058, 0.147], [0.251, 3.143, 5.987], [6.968, 2.086, 6.686], [6.589, 3.714, 8.946], [9.518, 1.446, 10.93], [7.604, 8.694, 1.768], [2.882, 9.953, 2.306]]}}, "run_times": ["melt and quench on the learned potential PET-MAD-S 1.6 (with VASP's single points, to correct its pressure), 6 runs (98 to 103 atoms): 4,577 to 7,759 s each on 4 vCPUs (AMD EPYC, Intel Xeon).", "r²SCAN+rVV10 relaxation in VASP, 6 runs (98 to 103 atoms): 282 to 1,179 s each on 16 vCPUs (AMD EPYC, Intel Xeon).", "r²SCAN response to a field in VASP, 4 runs (98 to 103 atoms): 940 to 2,148 s each on 16 vCPUs (AMD EPYC, Intel Xeon).", "r²SCAN+rVV10 force constants in VASP, 4 runs (98 to 103 atoms): 465 to 1,528 s each on 16 vCPUs (AMD EPYC, Intel Xeon).", "r²SCAN+rVV10 elastic constants in VASP, 6 runs (98 to 103 atoms): 704 to 1,149 s each on 16 vCPUs (AMD EPYC).", "HSE06 levels in VASP, 4 runs (98 to 103 atoms): 105 to 154 s each on 16 vCPUs (AMD EPYC).", "r²SCAN optical spectrum in VASP, 4 runs (98 to 103 atoms): 404 to 618 s each on 16 vCPUs (AMD EPYC, Intel Xeon).", "r²SCAN response to a field in VASP (again, by damped steps, as the Born charges had missed their sum rule) (103 atoms): 1,885 s on 16 vCPUs (AMD EPYC)."]}